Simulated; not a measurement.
{"formula": "RbK2Mg2Cl7", "space_group": "I4/mmm", "property": "relaxed structure and formation energy", "method": {"name": "r²SCAN+rVV10", "program": "dft"}, "notes": ["A learned potential took the relaxation's first steps, and DFT finished it. No distortion of lower symmetry was looked for, except any that an order of spins or orbitals brings, so the crystal may be unstable against one.", "The hull is built from a list of measured and predicted phases of these elements, in the same method. Most of those were relaxed by a learned potential and then loosely by DFT, which in a few left the potential's cell as it was.", "A label such as Cl1 counts that element's sites, in the structure's order.", "The formation energy is relative to bcc Rb, bcc K, hcp Mg and Cl₂ molecules.", "Our list of phases has no other structure of this formula, so none was compared.", "The gap of a halide in r²SCAN+rVV10 is typically 25 to 35% too narrow, by our tests."], "values": {"formation_energy_eV_per_atom": -2.292, "energy_above_hull_meV_per_atom": 7, "cohesive_energy_eV_per_atom": 3.58, "band_gap_eV": 5.56, "gap_is_direct": false, "least_direct_gap_eV": 5.9, "density_g_per_cm3": 2.47, "volume_Å3_per_atom": 25.75, "magnetic_order": "none", "dimensions_of_bonding": 3, "is_polar": false, "nearest_neighbours_Å": {"Mg–Cl": 2.45, "K–Cl": 3.06, "Rb–Cl": 3.49}, "neighbours": {"Rb": "12 Cl at 3.49 Å [RbCl₁₂ cuboctahedron]", "K": "9 Cl (1 at 3.06, 4 at 3.28 and 4 at 3.51 Å)", "Mg": "6 Cl (1 at 2.45, 4 at 2.47 and 1 at 2.54 Å) [MgCl₆ octahedron]", "Cl1": "2 Mg at 2.54 Å (180° apart) and 4 Rb at 3.49 Å", "Cl2": "1 Mg at 2.45 Å and 5 K (1 at 3.06 and 4 at 3.51 Å)", "Cl3": "2 Mg at 2.47 Å (177° apart), 2 K at 3.28 Å and 2 Rb at 3.49 Å"}, "lowest_mixture_of_other_formulas": [{"formula": "RbMgCl3", "space_group": "P6_3/mmc", "share_of_atoms": 0.417, "formation_energy_eV_per_atom": -2.307, "structure_is_from": "the Materials Project"}, {"formula": "K4MgCl6", "space_group": "R-3c", "share_of_atoms": 0.306, "formation_energy_eV_per_atom": -2.296, "structure_is_from": "Alexandria"}, {"formula": "KMgCl3", "space_group": "Pnma", "share_of_atoms": 0.278, "formation_energy_eV_per_atom": -2.292, "structure_is_from": "Alexandria"}], "energy_above_that_mixture_meV_per_atom": 7}, "structure": {"cell": {"a": 4.938, "c": 25.345}, "sites": [["Rb", "2a", 0, 0, 0], ["K", "4e", 0, 0, 0.1824], ["Mg", "4e", 0, 0, 0.3998], ["Cl", "2b", 0, 0, 0.5], ["Cl", "4e", 0, 0, 0.303], ["Cl", "8g", 0, 0.5, 0.0973]], "relaxed_in": "r²SCAN+rVV10", "before_relaxation": {"source": "a calculated one from the Alexandria database", "space_group": "I4/mmm", "cell": {"a": 5.041, "c": 25.775}, "sites": [["Rb", "2a", 0, 0, 0], ["K", "4e", 0, 0, 0.1827], ["Mg", "4e", 0, 0, 0.4], ["Cl", "2b", 0, 0, 0.5], ["Cl", "4e", 0, 0, 0.3042], ["Cl", "8g", 0, 0.5, 0.0974]]}}, "notes_on_the_results": {"notes": ["Through its 6 Cl, Mg shares corners with 5 Mg (Mg–Cl–Mg 177 to 180°). That count leaves out Rb and K.", "No moments survive from a start with parallel spins.", "The band gap is indirect, from the zone-boundary point k = (0.5, 0.5, 0) to Γ. The least direct gap lies at Γ. Here k is in the reciprocal axes of the conventional cell."], "on_the_method": {"known_error": "On compounds with a large volume per atom in our tests, it missed measured formation enthalpies by 0.06 eV per atom and volumes by 1.7% on average. Its competing phases and elements may have used any of our builds. Put on one zero, their energies agreed within 0.13 meV per atom in nine of ten, but about one magnetic run in fifty ended in another state."}}, "run_times": {"relaxation_and_ground_state": ["The learned potential PET-MAD, first guess at the structure, which DFT may not use (12 atoms): 18 s on 4 vCPUs (AMD EPYC).", "r²SCAN+rVV10 single point, 2 runs (12 atoms): 12 s (128 k-points) and 33 s (49 k-points, spin-polarised) on 4 vCPUs (Intel Xeon).", "r²SCAN+rVV10 relaxation (12 atoms, 49 k-points, 5 steps): 22 s on 4 vCPUs (Intel Xeon).", "r²SCAN+rVV10 single point with band energies (12 atoms, 49 k-points, bands at 49 k-points): 9 s on 16 vCPUs (Intel Xeon).", "r²SCAN+rVV10 single point with band energies (12 atoms, 49 k-points, bands at 14 k-points): 11 s on 4 vCPUs (Intel Xeon).", "Together these used 8.8 vCPU-minutes."]}}